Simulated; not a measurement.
{"material": "amorphous SiO₂/largely crystalline HfO₂ with an oxide layer of 50% Dy and 50% Ta", "family": "dipole layers between amorphous silica and largely crystalline hafnia", "design": {"dopant": "Ta", "codopant": "Dy", "share": 50}, "added_cations_1e14_per_cm2": {"Dy": 3.63, "Ta": 3.63}, "method": "Learned potentials made this structure. NEP89 quenched the two films, and PET-MAD relaxed them, and then, with every mass set to 25 u, melted the middle of the stack at 5000 K, held it at 3200 K for 4.5 ps, cooled it to 1400 K in 9 ps and then to 100 K, and relaxed it. r²SCAN in our DFT code at 500 eV (PAW, Γ point, dipole correction) then relaxed it for up to 12 steps, towards 0.12 eV/Å. Atoms tagged 0 stayed where the potentials put them, and those tagged 2 moved as one body. The undoped stacks' and crystalline oxides' values were calculated beforehand in our DFT code, with the same PAW files. A threshold shift is the vacuum step of a blank, which is the same stack with a layer of HfO₂, less this stack's. The learned potential is poor for open 4f shells, so it melted Y in place of Dy, and only the DFT relaxation tells the two apart. There Dy is trivalent, with its 4f electrons held in the core, so their levels are left out of the gap.", "check_against_measurements": "This method missed its check: for six elements, differences between mean shifts were 0.32 V off, where 0.25 was allowed and predicting no change gives 0.44. That supports a large change's direction, and not its size. The other quantities are unchecked. Measured with Dy alone, in other stacks: about −0.25 V from a 1 nm cap, of which an unknown share reached the interface (Van Elshocht et al., Journal of Vacuum Science and Technology B 27, 209, 2009).", "limits": "There is no silicon channel, gate metal or fixed charge, and the layer was put at the interface by hand. The potentials have no explicit long-range electrostatics. PET-MAD's energies favour large dipoles more than r²SCAN's do, so it probably exaggerates differences between layers. The slab's free faces can set its gap. The melt's height is fixed by an assumed volume for each oxide, which the added thickness mostly repeats.", "note": "This is one small glass. Its step scatters from glass to glass by 0.6 to 1.2 V, depending on the layer, so only the mean of many is a prediction. A state's shares are as our DFT code divides it among the atoms, and another division would give other shares.", "caution": "Some of these results are doubtful; see the notes after them.", "zero_of_the_shifts": "The blank only adds HfO₂ to HfO₂, which should shift nothing, yet its vacuum step lies 0.26 ± 0.05 V from that of the stack with no layer, for an unknown cause. So the zero of these shifts is unsure by about that much, and those from the blank were mostly more negative than the measured ones. This layer's mean shift is negative from the blank and positive from the stack with no layer, so the calculation doesn't show which way it moves a threshold.", "threshold_shift_of_all_cells_V": {"mean": -0.116, "standard_error": 0.074, "cells": 128, "mean_from_the_stack_with_no_layer": 0.149}, "r2SCAN": {"vacuum_step_hafnia_less_silica_eV": -1.964, "slab_gap_eV": 3.983, "highest_filled_state_shares": {"Si": 0.03, "O": 0.95, "Hf": 0.01, "Ta": 0.0, "Dy": 0.01}, "lowest_empty_state_shares": {"Si": 0.01, "O": 0.32, "Hf": 0.03, "Ta": 0.63, "Dy": 0.02}, "threshold_shift_V": 0.271, "largest_force_left_eV_per_angstrom": 0.967, "dopants": {"Dy": {"effective_coordination_number": 5.45, "oxygen_bond_angstrom": 2.279, "share_of_its_oxygens_on_Si": 0.3, "share_of_its_oxygens_on_Hf": 0.5}, "Ta": {"effective_coordination_number": 4.87, "oxygen_bond_angstrom": 1.936, "share_of_its_oxygens_on_Si": 0.22, "share_of_its_oxygens_on_Hf": 0.39}}, "Si_O_Si_bridges": 44, "oxygens_on_one_Si": 8, "O_O_bonds": 0}, "structure_from_the_learned_potentials": {"cell_angstrom": [10.5, 10.5, 29.0], "elements": "Si O O O O O Si O O O O O Si Si O Si O O O Si O O O Si O Si Si Si O O Si Si O Si Si Si O O O Si Si O Si O O Si O O O O O Si O Si O O O O Si O Si O Si O O O O O O O O O O O O O O O Hf Hf O O O O O Hf Hf Hf Hf O O O O O O O Hf O Hf Hf O Hf O Hf Hf O O O O O Hf O O O O O O Hf O O O Hf O O Hf Hf O Hf O O Hf O Hf Hf O Hf O O O O O O Hf Hf O Ta O Ta O Dy O O Ta O O O O Dy O Dy O O Dy O O O Ta O", "tags": "110111110011111110000100100001110110001000001000001010101010001011100111111222121221212111212211212222212221112112122112121111122212212211122211111111111111111111111111", "positions_angstrom": [[0.054, 1.451, 11.493], [3.914, 6.704, 15.449], [5.498, 1.942, 7.579], [5.658, 8.295, 11.606], [5.075, 2.934, 11.303], [3.828, 7.418, 9.876], [2.498, 6.653, 9.315], [0.879, 2.787, 11.912], [8.62, 5.064, 6.479], [3.021, 6.167, 7.786], [3.177, 1.488, 12.347], [7.446, 3.841, 10.938], [6.105, 9.535, 10.659], [6.437, 3.287, 12.101], [4.179, 6.227, 12.209], [7.854, 0.681, 12.456], [6.036, 6.002, 10.39], [2.45, 4.68, 5.576], [6.457, 4.384, 7.808], [3.416, 8.642, 6.04], [3.221, 0.674, 7.219], [8.231, 5.734, 9.092], [1.993, 8.897, 6.836], [6.089, 3.212, 6.757], [1.977, 6.232, 13.531], [8.752, 9.887, 7.101], [2.376, 6.126, 6.271], [6.188, 8.374, 7.591], [5.011, 3.895, 5.753], [3.53, 1.727, 9.649], [2.721, 5.529, 12.238], [4.21, 1.571, 11.106], [9.232, 0.253, 5.802], [7.54, 5.413, 10.528], [2.287, 6.503, 15.12], [0.744, 7.982, 7.363], [3.233, 3.182, 7.572], [9.786, 8.64, 7.274], [1.17, 7.529, 8.91], [7.53, 5.58, 7.595], [8.826, 3.444, 6.38], [0.48, 1.343, 7.419], [0.002, 1.269, 5.86], [3.533, 9.895, 5.01], [2.122, 5.728, 10.684], [3.462, 3.5, 5.972], [7.404, 2.807, 5.909], [4.726, 8.61, 6.974], [8.807, 0.345, 8.421], [3.287, 2.171, 5.066], [7.464, 10.208, 11.2], [3.953, 1.818, 8.121], [1.53, 2.089, 14.366], [2.821, 0.724, 5.613], [2.881, 4.026, 12.795], [9.991, 2.781, 5.453], [3.307, 7.057, 18.327], [9.069, 2.975, 7.922], [4.928, 6.992, 11.01], [6.768, 6.92, 7.173], [9.789, 1.638, 8.48], [0.836, 6.633, 6.433], [2.103, 2.606, 12.946], [7.237, 9.408, 6.927], [5.005, 0.188, 10.903], [0.001, 1.629, 9.89], [6.754, 1.861, 12.844], [3.229, 7.18, 5.359], [1.272, 0.677, 5.099], [8.138, 10.334, 13.754], [1.798, 5.354, 16.217], [6.2, 8.86, 9.167], [0.977, 5.483, 19.643], [9.095, 5.275, 20.425], [8.961, 3.713, 18.314], [10.092, 5.346, 23.941], [2.035, 5.352, 23.98], [7.603, 3.604, 22.172], [2.396, 1.933, 18.556], [0.887, 0.096, 23.561], [8.99, 0.105, 18.389], [10.129, 3.595, 21.984], [2.036, 8.845, 23.98], [5.986, 7.219, 17.913], [4.836, 5.358, 23.922], [10.393, 0.15, 19.884], [3.467, 8.85, 22.446], [10.303, 3.665, 19.872], [2.407, 5.233, 18.282], [6.225, 1.839, 20.023], [4.838, 1.857, 23.924], [1.378, 0.131, 18.368], [10.129, 7.098, 21.984], [4.878, 7.102, 21.963], [8.953, 1.92, 20.263], [6.437, 3.44, 18.05], [8.72, 5.353, 22.468], [6.644, 7.013, 14.314], [8.719, 1.854, 22.468], [0.887, 7.098, 23.562], [7.605, 7.105, 22.172], [6.128, 0.106, 23.556], [4.836, 8.855, 23.92], [2.268, 8.824, 18.719], [0.888, 3.597, 23.563], [2.349, 0.098, 22.162], [4.876, 3.601, 21.967], [3.967, 9.979, 18.102], [8.375, 7.05, 18.942], [3.73, 5.377, 20.284], [6.129, 3.604, 23.555], [8.686, 4.304, 14.617], [8.324, 2.076, 16.42], [7.276, 5.355, 23.985], [3.698, 1.697, 20.132], [2.351, 3.601, 22.165], [10.092, 8.854, 23.94], [7.696, 8.932, 18.715], [5.68, 9.048, 15.934], [2.038, 1.847, 23.98], [6.509, 0.159, 18.133], [6.129, 7.105, 23.552], [6.168, 8.806, 20.039], [0.481, 7.772, 17.966], [4.92, 7.056, 19.775], [7.583, 5.361, 18.122], [3.652, 8.819, 20.3], [3.468, 1.85, 22.448], [7.279, 1.857, 23.99], [7.601, 0.107, 22.174], [5.157, 3.629, 19.78], [7.276, 8.857, 23.986], [3.467, 5.353, 22.448], [5.115, 0.064, 19.79], [2.348, 7.1, 22.161], [8.719, 8.856, 22.466], [8.976, 8.971, 20.342], [0.956, 1.939, 20.106], [3.664, 3.706, 18.398], [4.876, 0.104, 21.967], [10.096, 1.847, 23.936], [10.127, 0.094, 21.981], [10.136, 7.092, 19.895], [7.742, 1.88, 18.561], [6.441, 4.357, 13.339], [4.404, 0.199, 16.238], [5.819, 1.233, 15.527], [10.01, 7.763, 16.202], [9.389, 6.963, 14.472], [7.862, 10.411, 15.798], [9.397, 5.861, 16.88], [6.232, 5.382, 19.751], [8.05, 5.877, 13.743], [3.243, 10.052, 15.005], [10.102, 9.611, 15.648], [0.657, 0.148, 12.216], [9.037, 1.646, 11.987], [6.727, 3.24, 15.421], [3.329, 1.629, 16.808], [1.202, 10.366, 14.274], [1.085, 3.462, 18.039], [0.963, 8.82, 20.216], [10.153, 3.928, 16.289], [1.402, 7.825, 15.429], [8.212, 8.388, 16.75], [6.62, 5.384, 16.295], [5.669, 7.172, 15.961], [8.275, 6.069, 11.862]]}, "structure_after_r2SCAN": {"cell_angstrom": [10.5, 10.5, 29.0], "elements": "Si O O O O O Si O O O O O Si Si O Si O O O Si O O O Si O Si Si Si O O Si Si O Si Si Si O O O Si Si O Si O O Si O O O O O Si O Si O O O O Si O Si O Si O O O O O O O O O O O O O O O Hf Hf O O O O O Hf Hf Hf Hf O O O O O O O Hf O Hf Hf O Hf O Hf Hf O O O O O Hf O O O O O O Hf O O O Hf O O Hf Hf O Hf O O Hf O Hf Hf O Hf O O O O O O Hf Hf O Ta O Ta O Dy O O Ta O O O O Dy O Dy O O Dy O O O Ta O", "tags": "110111110011111110000100100001110110001000001000001010101010001011100111111222121221212111212211212222212221112112122112121111122212212211122211111111111111111111111111", "positions_angstrom": [[0.084, 1.547, 11.45], [4.201, 6.558, 15.09], [5.498, 1.942, 7.579], [5.782, 8.3, 11.545], [5.029, 2.954, 11.22], [3.901, 7.446, 9.822], [2.54, 6.71, 9.279], [0.788, 2.968, 11.848], [8.62, 5.064, 6.479], [3.021, 6.167, 7.786], [3.097, 1.678, 12.361], [7.425, 3.761, 10.703], [6.03, 9.603, 10.599], [6.443, 3.289, 11.911], [4.289, 6.225, 12.096], [7.829, 0.697, 12.192], [6.159, 6.025, 10.324], [2.45, 4.68, 5.576], [6.457, 4.384, 7.808], [3.416, 8.642, 6.04], [3.221, 0.674, 7.219], [8.32, 5.739, 9.018], [1.993, 8.897, 6.836], [6.089, 3.212, 6.757], [2.072, 6.462, 13.36], [8.752, 9.887, 7.101], [2.376, 6.126, 6.271], [6.188, 8.374, 7.591], [5.011, 3.895, 5.753], [3.515, 1.669, 9.641], [2.782, 5.656, 12.128], [4.148, 1.586, 11.12], [9.232, 0.253, 5.802], [7.625, 5.351, 10.419], [2.556, 6.499, 14.927], [0.744, 7.982, 7.363], [3.233, 3.182, 7.572], [9.786, 8.64, 7.274], [1.201, 7.577, 8.909], [7.53, 5.58, 7.595], [8.826, 3.444, 6.38], [0.48, 1.343, 7.419], [0.002, 1.269, 5.86], [3.533, 9.895, 5.01], [2.169, 5.765, 10.605], [3.462, 3.5, 5.972], [7.404, 2.807, 5.909], [4.726, 8.61, 6.974], [8.807, 0.345, 8.421], [3.287, 2.171, 5.066], [7.39, 10.412, 10.846], [3.953, 1.818, 8.121], [1.385, 2.403, 14.286], [2.821, 0.724, 5.613], [2.861, 4.177, 12.758], [9.991, 2.781, 5.453], [3.455, 6.734, 17.838], [9.069, 2.975, 7.922], [5.036, 7.016, 10.922], [6.768, 6.92, 7.173], [9.789, 1.638, 8.48], [0.836, 6.633, 6.433], [2.024, 2.816, 12.856], [7.237, 9.408, 6.927], [4.848, 0.129, 11.084], [0.085, 1.632, 9.85], [6.772, 1.885, 12.683], [3.229, 7.18, 5.359], [1.272, 0.677, 5.099], [8.01, 10.173, 13.333], [2.066, 5.203, 15.835], [6.104, 8.907, 9.131], [1.144, 5.149, 19.144], [9.191, 4.862, 19.753], [9.277, 3.271, 17.688], [10.243, 5.021, 23.358], [2.186, 5.026, 23.397], [7.754, 3.278, 21.589], [2.577, 1.504, 17.965], [1.038, -0.229, 22.978], [9.127, -0.25, 17.836], [10.28, 3.27, 21.4], [2.187, 8.52, 23.397], [6.087, 7.258, 17.466], [4.987, 5.032, 23.339], [10.538, -0.221, 19.317], [3.618, 8.525, 21.863], [10.538, 3.29, 19.292], [2.671, 4.843, 17.878], [6.392, 1.561, 19.46], [4.989, 1.532, 23.341], [1.443, -0.238, 17.792], [10.28, 6.772, 21.401], [5.029, 6.777, 21.38], [9.146, 1.584, 19.709], [6.713, 3.183, 17.499], [8.871, 5.028, 21.885], [7.006, 7.033, 13.959], [8.87, 1.528, 21.885], [1.038, 6.773, 22.98], [7.756, 6.78, 21.59], [6.279, -0.22, 22.972], [4.988, 8.53, 23.337], [2.393, 8.505, 18.138], [1.039, 3.272, 22.98], [2.5, -0.228, 21.579], [5.028, 3.276, 21.384], [4.023, 9.916, 17.549], [8.449, 6.745, 18.508], [3.884, 4.987, 19.68], [6.28, 3.279, 22.972], [8.848, 4.01, 14.352], [8.325, 1.632, 15.938], [7.428, 5.03, 23.402], [3.85, 1.378, 19.595], [2.502, 3.276, 21.582], [10.243, 8.529, 23.357], [7.794, 8.612, 18.247], [5.837, 8.949, 15.431], [2.19, 1.522, 23.397], [6.659, -0.17, 17.652], [6.28, 6.78, 22.969], [6.33, 8.545, 19.628], [0.483, 7.597, 17.582], [5.097, 6.797, 19.227], [8.0, 4.968, 17.704], [3.816, 8.552, 19.693], [3.619, 1.525, 21.865], [7.43, 1.532, 23.407], [7.752, -0.218, 21.591], [5.356, 3.325, 19.184], [7.428, 8.531, 23.403], [3.618, 5.027, 21.865], [5.256, -0.217, 19.24], [2.499, 6.775, 21.578], [8.87, 8.531, 21.883], [9.157, 8.647, 19.801], [1.159, 1.563, 19.498], [3.93, 3.246, 17.742], [5.027, -0.222, 21.384], [10.248, 1.522, 23.353], [10.278, -0.231, 21.398], [10.284, 6.757, 19.334], [7.929, 1.529, 18.015], [6.555, 4.368, 13.127], [4.421, -0.074, 15.594], [5.675, 1.185, 15.157], [10.176, 7.576, 15.759], [9.781, 6.609, 14.155], [7.933, 10.066, 15.371], [9.698, 5.59, 16.571], [6.358, 5.12, 19.11], [8.229, 5.641, 13.56], [3.531, 9.742, 14.139], [10.212, 9.382, 15.142], [0.753, 0.345, 12.266], [9.038, 1.656, 11.862], [6.879, 3.02, 15.091], [2.854, 1.051, 15.956], [1.471, 10.522, 14.253], [1.376, 3.156, 17.537], [1.175, 8.486, 19.708], [10.593, 3.738, 15.708], [1.802, 7.806, 15.538], [8.341, 8.031, 16.266], [6.939, 5.3, 15.868], [5.953, 7.05, 15.556], [8.488, 5.859, 11.712]]}, "notes_on_the_results": {"known_limit": "Where our DFT code holds a lanthanide's 4f shell in the core, it uses pslibrary's PAW files with an added f projector. That projector was set by agreement with VASP, so a repeat in VASP isn't wholly independent. "}, "run_times": ["melt and quench of 2 cells with the learned potential PET-MAD, 64 runs (168 atoms): 2,017 to 6,355 s each on 4 vCPUs (AMD EPYC, Intel Xeon).", "r²SCAN relaxation in our DFT code, 128 runs (168 atoms): 111 to 1,017 s each on 16 vCPUs (AMD EPYC, Intel Xeon).", "HSE06 single point in our DFT code, 4 runs (168 atoms): 610 to 1,222 s each on 16 vCPUs (AMD EPYC, Intel Xeon)."]}